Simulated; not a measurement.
{"formula": "Ba2PdO2F2", "space_group": "I4/mmm", "property": "surface energy and work function", "of": {"face": "(1 0 1)", "terminations": ["F, with Ba at 0.46 Å beneath it as cut", "PdO, with F at 1.00 Å beneath it as cut"]}, "method": {"name": "r²SCAN on a slab", "program": "dft", "known_error": "In our r²SCAN tests on four faces of Fe and Ni, work functions were 0.25 to 1.0 eV too low, and Fe's mean surface energy matched measurement; other magnets' are untested."}, "notes": ["The slab was started in the crystal's magnetic order, and no other was tried at the face.", "The surface stress is rough: in our test on one face of a metal, it went from 0.8 to 1.9 N/m with the mesh and the thickness.", "The cut breaks 6.6 Ba–F (2.63 Å), 6.6 Ba–O (2.81 Å) and 3.3 Pd–O (2.08 Å) bonds per nm², for the two new faces together.", "The slab's two sides differ, so its energy and stress are their means, and any pair of numbers is in the order of the terminations.", "The slab is bare and stoichiometric. A learned potential (PET-OMat) chose its cut and starting positions, from which r²SCAN relaxed it, with its middle held. A reconstruction may have been missed, and no other thickness was tried.", "The remaining notes are on the crystal's structure and ground state.", "Without a U, r²SCAN can turn an insulating oxide or halide with moments into a metal.", "r²SCAN can give a metal moments that are too large, or that the real one lacks, and can choose the wrong order."], "structure": {"cell": {"a": 4.158, "c": 14.028}, "sites": [["Ba", "4e", 0, 0, 0.3653], ["Pd", "2a", 0, 0, 0], ["O", "4c", 0, 0.5, 0], ["F", "4d", 0, 0.5, 0.25]], "relaxed_in": "r²SCAN", "starting_structure": "a measured one from the Crystallography Open Database", "slab": {"atoms": 21, "thickness_A": 12.0, "surface_cell": {"a": 4.16, "b": 7.61, "gamma": 105.9}}}, "values": {"mean_surface_energy_J_per_m2": 0.67, "work_function_eV": [3.28, 4.98], "mean_tensile_surface_stress_averaged_over_directions_N_per_m": 0.9, "outer_atoms_move_out_from_slab_middle_A": [{"F": 0.09}, {"Pd": -0.19, "O": 0.0}]}, "ground_state": {"method": "r²SCAN", "program": "dft", "energy_above_hull_meV_per_atom": 66, "magnetic_order": "ferromagnetic", "kind_of_order_is_decided_in_this_method": false}, "notes_on_the_results": {"notes": ["Another cut of this face gives 0.63 J/m²."]}, "run_times": {"this_property": ["The learned potential PET-OMat, first guess at the structure, which DFT may not use (7 atoms): 7 s on 4 vCPUs (Intel Xeon).", "The learned potential PET-OMat, screening and relaxations of candidate slabs, 3 runs (at most 96 atoms): from 44 s (1 face) to 4.5 min (13 faces) on 16 vCPUs, summing to 6.2 min.", "r²SCAN relaxation in a fixed cell, 7 runs (spin-polarised, cell with vacuum): from 45 s (14 atoms, 81 k-points, 6 steps) to 5.0 min (56 atoms, 20 k-points, 9 steps) on 16 vCPUs (AMD EPYC), summing to 18 min.", "r²SCAN single point, 16 runs: from 28 s (14 atoms, 884 k-points) to 4.2 min (42 atoms, 52 k-points, spin-polarised, cell with vacuum) on 16 vCPUs (AMD EPYC), summing to 26 min.", "r²SCAN single point (7 atoms, 1,690 k-points): 60 s on 4 vCPUs (AMD EPYC).", "Together these used 13 vCPU-hours.", "These runs were for 5 cuts of its faces together."]}}